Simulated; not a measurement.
{"material": "amorphous Ge₃₂Se₃₀S₂₈Te₁₀", "family": "selector and phase-change alloys", "design": {"base": "Ge", "second": "Se", "second_percent": 30, "third": "S", "third_percent": 28, "fourth": "Te", "fourth_percent": 10}, "nominal_atomic_percent": {"Ge": 32.0, "S": 28.0, "Se": 30.0, "Te": 10.0}, "method": "One cell of this glass, which learned potentials quenched from the melt and DFT then relaxed. One cell's values scatter about the glass's. The melts were cooled under a load, which was chosen to bring six trial glasses near their measured densities. So fast a quench leaves more disorder than a real glass has, and the composition may really crystallise or unmix. VASP then calculated the cells in r²SCAN+rVV10 at one k-point, without spin. A cell counts as relaxed if no force is over 0.15 eV/Å. A learned potential proposes how the ions follow a strain or a field, and directions in which it slides are pinned. That can leave one cell's modulus a fifth too high. The moduli are Voigt's averages, an upper bound. Neighbours are counted within 0.4 Å of the sum of their covalent radii but not across four-membered rings, and their means are over the atoms. The mean bond length averages each kind of bond's median. The formation energy is from the elements' crystals and molecules, whose runs had their own cutoff and k-meshes, with no correction. The electrons' responses are plain r²SCAN's. The spectrum is of independent electrons on a finer mesh, with the empty bands raised by HSE06's shift. Tauc's line is fitted where α is 100,000 to 400,000 per cm. The index is at 1550 nm, from that spectrum alone. The index leaves out the defects' absorption, below the Tauc gap or under 0.25 eV in r²SCAN. A nearly gapless cell's index can be a fifth from the others'.", "check_against_measurements": {"summary": "Against measurements on chalcogenide films and glasses, this method's mean error, and its root-mean-square error in a change, were: density 3% low and 4% (32 cases, and 1 with no value); Young's modulus 14% low and 20% (32 cases); index 7% high and 11% (18 cases); dielectric constant κ 4% high and 24% (8 cases, and 2 with no value); Tauc gap 22% low and 29% (27 cases). Over amorphous materials of all sorts, they were 1% high and 2% for 50 bond lengths, and 1% high and 13% for 53 coordination numbers. Between like materials the Tauc gap did no better than predicting no change. There were too few cases to judge dielectric constant κ. No formation energy or thermal conductivity was compared.", "properties": {"density": {"bar": "met", "least_change_taken_as_resolved": "10%"}, "Young's modulus": {"bar": "missed, with an error in a change of 20%, against a bar of 13% and 44% for predicting no change", "least_change_taken_as_resolved": "22%"}, "refractive index": {"bar": "missed, with an error in a change of 11%, against a bar of 3.5% and 22% for predicting no change", "least_change_taken_as_resolved": "13%"}, "mean bond length": {"bar": "missed, with an error in a change of 2.7% among films, against a bar of 2% and 22% for predicting no change", "least_change_taken_as_resolved": "4%"}, "mean coordination number": {"bar": "missed, with an error in a change of 13% (15% among films), against a bar of 10% and 69% for predicting no change", "least_change_taken_as_resolved": "17%"}}, "failed": {"Tauc gap, between like materials": "an error in a change of 29%, against a bar of 9% and 24% for predicting no change"}}, "atoms_in_the_cell": {"Ge": 32, "S": 28, "Se": 30, "Te": 10}, "density_g_per_cm3": 4.036, "youngs_modulus_gpa": 26.05, "mean_coordination": 2.64, "mean_bond_length_angstrom": 2.364, "formation_energy_ev_per_atom": -0.196, "bulk_modulus_gpa": 18.853, "shear_modulus_gpa": 10.258, "failures": [], "structure_from_the_learned_potential": {"cubic_cell_side_angstrom": 14.148, "positions_angstrom": {"Ge": [[10.06, 12.728, 11.187], [8.298, 1.457, 5.845], [5.648, 1.756, 1.323], [9.581, 3.792, 7.601], [14.066, 12.296, 8.228], [8.554, 10.375, 9.815], [3.404, 3.363, 3.458], [2.545, 10.181, 13.076], [13.697, 1.746, 0.407], [10.378, 0.38, 0.329], [7.171, 7.634, 2.067], [6.977, 11.689, 4.6], [7.113, 8.015, 5.605], [1.367, 6.524, 2.802], [13.562, 9.294, 0.969], [11.917, 4.681, 9.92], [12.786, 2.936, 6.938], [0.961, 6.2, 9.426], [3.225, 6.843, 11.957], [9.646, 12.804, 3.393], [10.081, 7.568, 0.14], [13.078, 12.57, 2.07], [5.534, 4.984, 11.178], [4.764, 12.82, 13.781], [4.141, 7.622, 3.584], [5.683, 3.185, 7.629], [2.032, 3.218, 7.784], [5.29, 11.195, 11.013], [4.958, 0.787, 4.803], [0.263, 9.191, 7.367], [13.877, 13.207, 12.14], [7.728, 4.895, 0.126]], "S": [[9.508, 0.604, 2.411], [6.317, 5.611, 1.679], [1.069, 7.041, 11.48], [5.469, 9.059, 2.511], [8.055, 7.187, 7.509], [12.959, 6.342, 8.837], [5.203, 6.819, 5.378], [8.035, 8.53, 0.224], [3.62, 8.298, 13.619], [6.12, 11.208, 13.052], [2.852, 1.314, 4.708], [0.278, 10.804, 2.394], [3.449, 6.05, 2.142], [7.314, 2.68, 0.035], [12.049, 13.482, 10.669], [2.969, 11.756, 0.481], [11.73, 12.172, 3.836], [0.334, 1.298, 12.571], [0.477, 4.155, 6.44], [6.444, 9.65, 9.865], [6.006, 0.987, 6.855], [3.108, 10.619, 10.944], [9.791, 5.469, 0.943], [3.861, 4.152, 6.818], [9.761, 5.038, 9.411], [1.783, 4.139, 9.793], [11.185, 4.258, 6.102], [6.065, 13.718, 1.205]], "Se": [[1.27, 11.217, 6.558], [9.733, 10.414, 11.879], [6.302, 2.296, 3.547], [4.81, 12.62, 4.432], [1.325, 13.514, 9.754], [8.673, 7.521, 3.91], [12.823, 0.875, 5.717], [11.456, 2.457, 0.302], [6.475, 10.161, 6.317], [12.059, 5.015, 12.235], [8.896, 12.579, 9.091], [0.113, 9.997, 12.94], [5.54, 13.4, 10.16], [8.767, 12.962, 5.637], [0.219, 0.391, 2.284], [7.637, 5.713, 12.061], [3.426, 2.342, 1.092], [11.874, 12.622, 0.004], [4.614, 6.827, 10.001], [9.331, 1.524, 8.08], [8.159, 11.128, 2.621], [12.182, 13.607, 7.453], [11.22, 9.211, 1.507], [1.955, 8.377, 4.192], [3.883, 4.734, 12.847], [0.565, 3.863, 0.752], [0.008, 7.011, 0.948], [2.02, 7.588, 7.812], [5.909, 2.91, 9.967], [12.638, 2.522, 9.273]], "Te": [[7.469, 4.436, 6.221], [4.037, 0.349, 11.924], [0.523, 3.998, 3.34], [10.822, 10.062, 6.028], [11.309, 7.493, 11.969], [9.899, 8.635, 8.285], [2.283, 0.627, 7.636], [12.748, 8.213, 5.545], [8.639, 0.183, 12.585], [13.141, 10.166, 9.421]]}}, "structure_relaxed_by_dft": {"cubic_cell_side_angstrom": 14.137, "positions_angstrom": {"Ge": [[10.026, 12.747, 11.206], [8.287, 1.531, 5.861], [5.393, 1.836, 1.387], [9.625, 3.783, 7.644], [13.92, 12.304, 8.296], [8.667, 10.284, 9.832], [3.048, 3.504, 3.532], [2.566, 10.075, 12.986], [13.602, 1.8, 0.15], [10.186, 0.238, 0.257], [7.147, 7.632, 2.056], [6.996, 11.718, 4.574], [7.286, 8.09, 5.665], [1.09, 7.105, 3.703], [13.649, 9.154, 0.898], [12.033, 4.67, 9.884], [12.85, 2.902, 6.904], [1.064, 6.195, 9.243], [3.306, 6.83, 11.807], [9.668, 12.971, 3.379], [10.063, 7.399, 0.174], [12.834, 12.497, 1.937], [5.552, 4.905, 11.082], [4.691, 12.748, 13.748], [4.206, 7.908, 3.93], [5.731, 3.165, 7.592], [2.094, 3.186, 7.703], [5.401, 11.042, 11.047], [4.893, 0.72, 4.886], [0.283, 9.199, 7.193], [13.98, 13.271, 12.053], [7.536, 4.867, 0.142]], "S": [[9.577, 0.794, 2.36], [6.08, 5.721, 1.586], [1.168, 7.097, 11.284], [5.543, 9.101, 2.55], [8.273, 7.197, 7.491], [13.028, 6.296, 8.703], [5.357, 6.986, 5.624], [8.082, 8.488, 0.213], [3.789, 8.244, 13.47], [6.095, 11.111, 13.153], [2.718, 1.081, 5.017], [0.107, 10.824, 2.305], [3.182, 6.129, 3.05], [7.046, 2.667, 0.023], [11.962, 13.589, 10.716], [2.859, 11.709, 0.38], [11.72, 12.319, 3.917], [0.537, 1.357, 12.41], [0.56, 4.098, 6.327], [6.595, 9.462, 9.952], [6.035, 0.944, 6.883], [3.215, 10.534, 10.858], [9.651, 5.299, 0.913], [3.922, 4.114, 6.736], [9.854, 5.024, 9.464], [1.814, 4.117, 9.701], [11.213, 4.221, 6.11], [5.824, 13.768, 1.25]], "Se": [[1.128, 11.348, 6.553], [9.847, 10.391, 11.879], [6.22, 2.198, 3.599], [4.781, 12.535, 4.491], [1.229, 13.352, 9.879], [8.71, 7.491, 3.867], [12.781, 0.821, 5.715], [11.336, 2.101, 13.622], [6.746, 10.252, 6.402], [12.291, 5.042, 12.2], [8.912, 12.479, 9.073], [0.152, 9.869, 12.823], [5.725, 13.248, 10.182], [8.721, 13.097, 5.589], [14.033, 0.389, 2.052], [7.629, 5.597, 12.033], [3.196, 2.535, 1.185], [11.186, 12.202, 0.272], [4.663, 6.703, 9.82], [9.267, 1.532, 8.138], [8.233, 11.236, 2.606], [12.058, 13.661, 7.525], [11.349, 8.803, 1.629], [2.447, 9.314, 4.335], [3.883, 4.705, 12.737], [0.152, 3.997, 0.693], [0.932, 7.398, 1.257], [2.061, 7.576, 7.564], [5.97, 2.827, 9.907], [12.671, 2.479, 9.244]], "Te": [[7.522, 4.5, 6.268], [4.023, 0.171, 11.774], [0.34, 3.882, 3.248], [10.829, 10.104, 5.969], [11.357, 7.451, 12.023], [10.118, 8.64, 8.251], [2.254, 0.585, 7.504], [12.773, 8.243, 5.347], [8.353, 14.133, 12.597], [13.136, 10.025, 9.34]]}}, "run_times": ["melt and quench on a learned NEP in LAMMPS, and an anneal on PET-MAD-S 1.6, 6 runs (100 atoms): 1,600 to 1,652 s each on 4 vCPUs (AMD EPYC).", "r²SCAN+rVV10 relaxation in VASP, 6 runs (100 atoms): 249 to 2,885 s each on 16 vCPUs (AMD EPYC, Intel Xeon).", "r²SCAN response to a field in VASP, 4 runs (100 atoms): 2,132 to 4,322 s each on 16 vCPUs (AMD EPYC).", "r²SCAN+rVV10 force constants in VASP, 4 runs (100 atoms): 558 to 944 s each on 16 vCPUs (AMD EPYC, Intel Xeon).", "r²SCAN+rVV10 elastic constants in VASP, 6 runs (100 atoms): 989 to 2,012 s each on 16 vCPUs (AMD EPYC).", "HSE06 levels in VASP, 4 runs (100 atoms): 145 to 195 s each on 16 vCPUs (AMD EPYC, Intel Xeon).", "r²SCAN optical spectrum in VASP, 4 runs (100 atoms): 515 to 735 s each on 16 vCPUs (AMD EPYC, Intel Xeon)."]}